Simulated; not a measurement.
{"material": "amorphous Si₆₃Ba₂₀B₁₇ oxide", "family": "silicate glasses and oxynitrides", "design": {"base": "Si", "second": "Ba", "second_percent": 20, "third": "B", "third_percent": 17, "fourth": null, "fourth_percent": 0, "nitrogen": 0}, "nominal_atomic_percent": {"B": 6.26, "Ba": 7.37, "O": 63.17, "Si": 23.2}, "method": "One cell of this glass, which learned potentials quenched from the melt and DFT then relaxed. One cell's values scatter about the glass's. Springs kept the hot anions from pairing. So fast a quench leaves more disorder than a real glass has, and the composition may really crystallise or unmix. VASP then calculated the cells in r²SCAN+rVV10 at one k-point, without spin. A learned potential proposes how the ions follow a strain or a field, and directions in which it slides are pinned. That can leave one cell's modulus a fifth too high. The moduli are Voigt's averages, an upper bound. Neighbours are counted within 1.32 times the cation's usual distance to its three nearest anions, and their means are over the cations. The mean bond length averages each kind of bond's median. The formation energy is from the elements' crystals and molecules, with no correction. The electrons' responses are plain r²SCAN's. The spectrum is of independent electrons on a finer mesh, with the empty bands raised by HSE06's shift. Tauc's line is fitted where α is 30,000 to 200,000 per cm, and no gap is given where it ends well below the cells' lowest transitions. The index is at 633 nm, from ε∞ in a finite field, with that spectrum's dispersion.", "check_against_measurements": {"summary": "Against measurements on dense films and bulk glasses of oxides and oxynitrides, this method's mean error, and its root-mean-square error in a change, were: density 1% low and 5% (45 cases); Young's modulus 18% low and 21% (29 cases); index 1% high and 3% (34 cases); dielectric constant κ 3% low and 37% (76 cases); Tauc gap 13% low and 23% (31 cases, and 1 with no value). Over amorphous materials of all sorts, they were 1% high and 2% for 50 bond lengths, and 1% high and 13% for 53 coordination numbers. No formation energy or thermal conductivity was compared.", "properties": {"density": {"bar": "met", "least_change_taken_as_resolved": "12%"}, "Young's modulus": {"bar": "missed, with an error in a change of 21% (23% among films), against a bar of 11% and 64% for predicting no change", "least_change_taken_as_resolved": "26%"}, "refractive index": {"bar": "missed, with an error in a change of 4.1% among films, against a bar of 3.5% and 19% for predicting no change", "least_change_taken_as_resolved": "7%"}, "dielectric constant κ": {"bar": "missed, with an error in a change of 37% (45% among films), against a bar of 15% and 90% for predicting no change", "least_change_taken_as_resolved": "57%"}, "Tauc gap": {"bar": "missed, with an error in a change of 23%, against a bar of 9% and 39% for predicting no change", "least_change_taken_as_resolved": "26%"}, "mean bond length": {"bar": "missed, with an error in a change of 2.7% among films, against a bar of 2% and 22% for predicting no change", "least_change_taken_as_resolved": "4%"}, "mean coordination number": {"bar": "missed, with an error in a change of 13% (15% among films), against a bar of 10% and 69% for predicting no change", "least_change_taken_as_resolved": "17%"}}}, "atoms_in_the_cell": {"B": 6, "Ba": 7, "O": 62, "Si": 23}, "density_g_per_cm3": 3.05, "youngs_modulus_gpa": 39.863, "mean_coordination": 4.444, "mean_bond_length_angstrom": 1.975, "formation_energy_ev_per_atom": -2.956, "static_dielectric_constant": 6.058, "refractive_index": 1.563, "tauc_gap_ev": 6.859, "bulk_modulus_gpa": 33.849, "shear_modulus_gpa": 15.288, "electronic_dielectric_constant": 2.408, "hse06_gap_between_levels_at_gamma_ev": 5.874, "failures": [], "structure_from_the_learned_potential": {"cubic_cell_side_angstrom": 11.41, "positions_angstrom": {"B": [[6.193, 8.153, 4.092], [3.319, 9.411, 2.912], [1.736, 7.077, 7.622], [2.109, 9.099, 10.316], [3.983, 2.126, 9.849], [6.652, 0.484, 1.964]], "Ba": [[10.666, 6.985, 9.485], [4.855, 5.255, 8.729], [7.865, 1.742, 6.5], [7.942, 8.976, 1.189], [7.794, 4.762, 2.038], [7.178, 1.843, 10.483], [5.268, 10.106, 8.837]], "O": [[9.05, 2.38, 8.723], [5.451, 0.481, 4.98], [1.348, 3.271, 7.337], [2.554, 7.233, 5.121], [2.231, 8.579, 2.93], [8.136, 6.126, 8.784], [7.996, 11.093, 8.05], [9.805, 10.059, 6.322], [1.125, 8.471, 11.063], [2.75, 6.542, 8.135], [0.363, 6.802, 3.673], [4.353, 6.992, 0.887], [0.945, 10.638, 6.851], [0.403, 10.97, 0.053], [0.147, 3.121, 9.659], [9.473, 4.56, 10.219], [2.538, 2.573, 1.647], [11.228, 9.615, 1.903], [10.714, 2.466, 5.99], [9.952, 8.854, 11.088], [1.115, 0.91, 8.745], [7.405, 7.491, 3.853], [7.766, 0.372, 2.852], [0.49, 9.082, 4.854], [3.378, 1.696, 3.905], [2.822, 2.78, 9.414], [10.076, 4.81, 3.085], [3.218, 5.887, 3.044], [0.221, 4.863, 5.388], [6.743, 11.389, 0.757], [0.602, 7.556, 7.36], [11.145, 0.171, 4.702], [2.823, 4.869, 0.462], [5.031, 7.436, 4.083], [5.532, 1.2, 2.427], [3.663, 10.151, 4.007], [8.244, 6.465, 0.07], [5.874, 8.877, 11.293], [9.456, 2.022, 3.893], [4.077, 9.472, 1.774], [10.589, 10.366, 8.755], [6.199, 9.488, 4.221], [1.553, 0.302, 2.398], [4.454, 5.251, 5.349], [4.386, 2.616, 11.118], [10.437, 4.43, 7.743], [10.33, 0.715, 1.915], [9.517, 6.391, 5.075], [7.117, 5.097, 4.787], [6.079, 3.79, 6.879], [4.773, 1.319, 9.198], [0.814, 2.364, 3.759], [8.384, 2.448, 1.389], [1.805, 9.845, 9.214], [4.741, 9.805, 6.466], [3.407, 8.929, 10.646], [5.664, 3.024, 4.364], [4.756, 4.317, 1.696], [6.026, 7.651, 8.569], [8.68, 8.561, 8.247], [7.398, 7.131, 6.441], [6.777, 4.456, 10.432]], "Si": [[2.082, 1.741, 2.952], [10.93, 1.766, 4.538], [1.364, 2.494, 8.786], [11.293, 10.292, 5.69], [10.743, 5.656, 4.217], [3.805, 6.443, 4.456], [4.954, 10.299, 5.013], [5.002, 1.608, 3.9], [5.796, 4.286, 5.412], [7.485, 7.434, 8.041], [0.205, 11.21, 1.674], [8.96, 1.424, 2.437], [1.378, 7.938, 4.171], [8.03, 5.426, 10.292], [0.01, 3.83, 6.588], [3.608, 3.448, 0.835], [7.932, 6.5, 5.083], [9.206, 10.083, 7.87], [4.462, 8.58, 0.464], [11.301, 9.392, 0.246], [10.061, 3.527, 9.104], [3.775, 5.675, 1.551], [0.722, 10.795, 8.439]]}}, "structure_relaxed_by_dft": {"cubic_cell_side_angstrom": 11.319, "positions_angstrom": {"B": [[6.066, 8.115, 4.11], [3.303, 9.365, 2.973], [1.753, 7.214, 7.631], [2.163, 9.06, 10.243], [4.058, 2.16, 9.648], [6.493, 0.429, 1.866]], "Ba": [[10.657, 6.8, 9.48], [4.834, 5.283, 8.643], [7.747, 1.602, 6.449], [7.97, 8.879, 1.262], [7.618, 4.668, 2.012], [7.228, 1.801, 10.312], [5.295, 10.045, 8.944]], "O": [[9.115, 2.273, 8.541], [5.373, 0.527, 4.999], [1.374, 3.281, 7.158], [2.444, 7.162, 5.099], [2.21, 8.536, 2.914], [8.106, 6.03, 8.714], [7.942, 10.959, 8.165], [9.705, 10.066, 6.328], [1.141, 8.4, 10.913], [2.794, 6.749, 8.166], [0.337, 6.741, 3.49], [4.192, 6.924, 0.965], [0.985, 10.533, 6.754], [0.418, 10.888, 0.036], [0.249, 3.133, 9.524], [9.386, 4.401, 10.131], [2.49, 2.468, 1.576], [11.113, 9.486, 1.847], [10.578, 2.501, 5.894], [9.867, 8.768, 10.927], [1.246, 0.938, 8.614], [7.284, 7.478, 3.806], [7.641, 0.243, 2.728], [0.362, 8.969, 4.786], [3.3, 1.731, 3.903], [2.933, 2.862, 9.167], [9.946, 4.703, 3.009], [3.129, 5.734, 3.084], [0.225, 4.878, 5.27], [6.537, 11.268, 0.644], [0.585, 7.607, 7.364], [11.044, 0.181, 4.652], [2.728, 4.781, 0.447], [4.911, 7.386, 4.05], [5.426, 1.172, 2.41], [3.566, 10.102, 4.093], [8.256, 6.355, 0.095], [5.899, 8.636, 0.01], [9.267, 1.935, 3.859], [4.144, 9.413, 1.892], [10.601, 10.338, 8.726], [6.087, 9.43, 4.367], [1.53, 0.237, 2.423], [4.411, 5.23, 5.394], [4.34, 2.539, 10.981], [10.395, 4.449, 7.661], [10.218, 0.667, 1.896], [9.449, 6.394, 4.937], [7.046, 5.093, 4.74], [6.091, 3.743, 6.843], [4.882, 1.394, 8.987], [0.727, 2.367, 3.65], [8.249, 2.372, 1.344], [1.92, 9.812, 9.132], [4.616, 9.837, 6.586], [3.432, 8.95, 10.689], [5.603, 3.036, 4.305], [4.675, 4.236, 1.669], [6.056, 7.632, 8.548], [8.744, 8.449, 8.218], [7.385, 7.112, 6.396], [6.693, 4.409, 10.367]], "Si": [[2.025, 1.71, 2.92], [10.775, 1.763, 4.462], [1.456, 2.527, 8.613], [11.181, 10.217, 5.641], [10.638, 5.606, 4.08], [3.714, 6.371, 4.463], [4.843, 10.269, 5.116], [4.922, 1.616, 3.881], [5.761, 4.261, 5.392], [7.505, 7.378, 8.002], [0.192, 11.083, 1.663], [8.817, 1.338, 2.39], [1.306, 7.868, 4.1], [7.982, 5.334, 10.22], [0.01, 3.847, 6.465], [3.552, 3.364, 0.78], [7.867, 6.495, 5.014], [9.192, 10.004, 7.908], [4.459, 8.492, 0.581], [11.215, 9.307, 0.182], [10.047, 3.464, 8.976], [3.653, 5.571, 1.572], [0.821, 10.732, 8.344]]}}, "run_times": ["melt and quench on the learned potential PET-MAD-S 1.6 (with VASP's single points, to correct its pressure), 6 runs (98 to 100 atoms): 5,695 to 7,549 s each on 4 vCPUs (AMD EPYC).", "r²SCAN+rVV10 relaxation in VASP, 6 runs (98 to 100 atoms): 329 to 1,218 s each on 16 vCPUs (AMD EPYC).", "r²SCAN response to a field in VASP, 4 runs (98 to 100 atoms): 1,124 to 1,907 s each on 16 vCPUs (AMD EPYC).", "r²SCAN+rVV10 force constants in VASP, 4 runs (98 to 100 atoms): 435 to 753 s each on 16 vCPUs (AMD EPYC).", "r²SCAN+rVV10 elastic constants in VASP, 6 runs (98 to 100 atoms): 749 to 1,090 s each on 16 vCPUs (AMD EPYC).", "HSE06 levels in VASP, 4 runs (98 to 100 atoms): 132 to 220 s each on 16 vCPUs (AMD EPYC, Intel Xeon).", "r²SCAN optical spectrum in VASP, 4 runs (98 to 100 atoms): 333 to 1,014 s each on 16 vCPUs (AMD EPYC, Intel Xeon)."]}